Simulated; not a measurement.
{"formula": "Ca5Al2Sb6", "space_group": "Pbam", "property": "phonon spectrum", "method": {"name": "harmonic phonons by finite displacements in r²SCAN+rVV10", "program": "The DFT code for the forces and phonopy 4.13 for the interpolation, with our own scripts for the force constants and sums", "known_error": "In our tests of r²SCAN on insulators without moments, the highest optical frequency at Γ, without any longitudinal shift, was typically 1.3% from the measured one (91 crystals) and the entropy at 298 K 1.2% (62), with nine in ten within about 6 and 4%, but one soft polar mode was 30% too low."}, "notes": ["The force constants are from frozen waves at 8 distinct wavevectors, on a superlattice that is at least 8 Å across.", "The LO–TO splitting is from Born charges and ε∞ found by perturbation theory with r²SCAN.", "On a superlattice under 10 Å across the displacements may be off by 5% or more, since it has few of the long waves on which they rest.", "The sums over the modes are given whether or not the crystal survives to each temperature, and leave out anharmonicity and thermal expansion.", "An instability between the calculated wavevectors could be missed, as could a weak one to a uniform strain.", "The Debye temperature is that of a Debye spectrum with the same mean frequency, and can lie far from the usual one, which rests on the sound waves.", "The dispersion's lines are in the reciprocal axes of the conventional cell, and run from Γ up to the wave that doubles the primitive cell. A point with * is interpolated, which is least sure for the lowest branches, and can make a real mode imaginary. At ζ = 0 the longitudinal modes have their shift for that direction. On a superlattice under 10 Å across, a low mode with * can be off by half or more, as one was in our test of HfVGe.", "Wavevectors q are in the reciprocal axes of the conventional cell.", "The values leave out spin–orbit coupling."], "caution": "The crystal's structure or ground state is in some doubt; see the notes after the results.", "structure": {"cell": {"a": 12.033, "b": 14.018, "c": 4.456}, "sites": [["Ca", "2a", 0, 0, 0], ["Ca", "4g", 0.0922, 0.2477, 0], ["Ca", "4g", 0.1742, 0.513, 0], ["Al", "4h", 0.169, 0.7117, 0.5], ["Sb", "4g", 0.1612, 0.8212, 0], ["Sb", "4h", 0.0241, 0.4002, 0.5], ["Sb", "4h", 0.1562, 0.0939, 0.5]], "relaxed_in": "r²SCAN+rVV10", "starting_structure": "a calculated one from the Materials Project"}, "values": {"has_imaginary_modes": false, "highest_frequency_cm-1": 314, "optical_frequencies_at_gamma_cm-1": [40, 47, 54, 54, 56, 59, 60, 61, 61, 64, 66, 68, 69, 74, 75, 76, 80, 81, 83, 84, 84, 88, 89, 90, 98, 104, 107, 113, 116, 118, 120, 124, 125, 135, 136, 136, 142, 144, 146, 151, 152, 155, 155, 158, 161, 165, 170, 170, 170, 174, 174, 176, 182, 184, 185, 186, 190, 196, 200, 203, 204, 224, 225, 243, 244, 250, 251, 275, 276, 276, 277, 297, 300, 308, 314], "frequencies_at_zone_boundary_cm-1": {"q = (0, 1/2, 0)": [28, 28, 31, 31, 48, 48, 48, 48, 59, 59, 63, 63, 64, 64, 68, 68, 71, 71, 77, 77, 80, 80, 87, 87, 89, 89, 93, 93, 107, 107, 113, 113, 124, 124, 128, 128, 133, 133, 137, 137, 149, 149, 149, 149, 151, 151, 165, 165, 169, 169, 172, 172, 177, 177, 179, 179, 187, 187, 192, 192, 193, 193, 206, 206, 224, 224, 243, 243, 251, 251, 275, 275, 277, 277, 298, 298, 312, 312], "q = (1/2, 0, 0)": [28, 28, 36, 36, 50, 50, 54, 54, 57, 57, 59, 59, 65, 65, 69, 69, 74, 74, 76, 76, 79, 79, 84, 84, 95, 95, 97, 97, 99, 99, 113, 113, 120, 120, 125, 125, 131, 131, 138, 138, 145, 145, 152, 152, 156, 156, 162, 162, 167, 167, 173, 173, 177, 177, 179, 179, 187, 187, 190, 190, 201, 201, 208, 208, 224, 224, 246, 246, 251, 251, 275, 275, 276, 276, 303, 303, 307, 307], "q = (1/2, 1/2, 0)": [34, 34, 42, 42, 42, 42, 46, 46, 59, 59, 64, 64, 65, 65, 68, 68, 76, 76, 76, 76, 78, 78, 85, 85, 94, 94, 95, 95, 102, 102, 112, 112, 117, 117, 123, 123, 137, 137, 138, 138, 149, 149, 149, 149, 151, 151, 165, 165, 170, 170, 172, 172, 176, 176, 182, 182, 186, 186, 193, 193, 197, 197, 205, 205, 224, 224, 244, 244, 251, 251, 275, 275, 276, 276, 304, 304, 306, 306], "q = (1/2, 0, 1/2)": [45, 45, 63, 63, 67, 67, 72, 72, 78, 78, 79, 79, 81, 81, 82, 82, 86, 86, 92, 92, 94, 94, 98, 98, 100, 100, 112, 112, 114, 114, 115, 115, 121, 121, 128, 128, 128, 128, 145, 145, 150, 150, 155, 155, 163, 163, 168, 168, 169, 169, 173, 173, 173, 173, 177, 177, 179, 179, 189, 189, 191, 191, 196, 196, 213, 213, 232, 232, 239, 239, 282, 282, 283, 283, 292, 292, 297, 297], "q = (0, 0, 1/2)": [50, 51, 53, 65, 67, 68, 68, 70, 72, 73, 74, 75, 78, 82, 82, 88, 89, 90, 91, 92, 95, 98, 98, 99, 105, 106, 109, 112, 112, 117, 117, 117, 120, 123, 125, 125, 127, 132, 146, 146, 147, 149, 153, 161, 162, 163, 163, 166, 168, 170, 170, 170, 171, 174, 175, 176, 179, 183, 186, 191, 193, 194, 196, 198, 211, 215, 230, 234, 236, 242, 280, 282, 284, 286, 287, 292, 299, 300], "q = (0, 1/2, 1/2)": [51, 51, 61, 61, 68, 68, 69, 69, 72, 72, 74, 74, 78, 78, 87, 87, 89, 89, 91, 91, 92, 92, 100, 100, 103, 103, 110, 110, 118, 118, 118, 118, 124, 124, 124, 124, 128, 128, 146, 146, 149, 149, 156, 156, 163, 163, 166, 166, 166, 166, 171, 171, 171, 171, 178, 178, 185, 185, 189, 189, 190, 190, 196, 196, 213, 213, 230, 230, 240, 240, 281, 281, 284, 284, 289, 289, 300, 300], "q = (1/2, 1/2, 1/2)": [51, 51, 58, 58, 71, 71, 72, 72, 79, 79, 79, 79, 79, 79, 80, 80, 84, 84, 91, 91, 92, 92, 95, 95, 105, 105, 115, 115, 115, 115, 118, 118, 120, 120, 126, 126, 129, 129, 146, 146, 150, 150, 156, 156, 162, 162, 166, 166, 166, 166, 173, 173, 175, 175, 176, 176, 180, 180, 191, 191, 193, 193, 194, 194, 213, 213, 232, 232, 240, 240, 282, 282, 284, 284, 293, 293, 296, 296]}, "dispersion_cm-1": {"(ζ, 0, 0)": {"ζ = 0": [0, 0, 0, 40, 47, 54, 54, 56, 59, 60, 61, 61, 64, 66, 68, 69, 74, 75, 76, 80, 81, 83, 84, 85, 88, 89, 90, 98, 104, 107, 113, 116, 119, 120, 124, 126, 135, 136, 136, 142, 144, 146, 151, 152, 155, 156, 158, 161, 165, 170, 170, 170, 174, 176, 182, 182, 184, 186, 190, 190, 200, 203, 204, 211, 224, 226, 243, 249, 250, 251, 275, 276, 276, 277, 299, 301, 308, 314], "ζ = 1/4*": [15, 18, 30, 37, 48, 51, 53, 55, 57, 58, 59, 64, 64, 67, 70, 71, 72, 73, 76, 79, 80, 81, 83, 84, 91, 92, 92, 97, 102, 106, 113, 116, 118, 119, 124, 127, 133, 134, 136, 141, 144, 146, 151, 153, 153, 157, 158, 162, 166, 168, 172, 172, 174, 177, 179, 182, 185, 188, 190, 190, 200, 203, 204, 211, 224, 225, 244, 248, 250, 251, 275, 276, 276, 277, 301, 303, 306, 312], "ζ = 1/2": [28, 28, 36, 36, 50, 50, 54, 54, 57, 57, 59, 59, 65, 65, 69, 69, 74, 74, 76, 76, 79, 79, 84, 84, 95, 95, 97, 97, 99, 99, 113, 113, 120, 120, 125, 125, 131, 131, 138, 138, 145, 145, 152, 152, 156, 156, 162, 162, 167, 167, 173, 173, 177, 177, 179, 179, 187, 187, 190, 190, 201, 201, 208, 208, 224, 224, 246, 246, 251, 251, 275, 275, 276, 276, 303, 303, 307, 307]}, "(0, ζ, 0)": {"ζ = 0": [0, 0, 0, 40, 47, 54, 54, 56, 59, 60, 61, 61, 64, 66, 68, 69, 74, 75, 76, 80, 81, 83, 84, 84, 88, 89, 90, 98, 105, 107, 113, 116, 118, 124, 125, 128, 135, 136, 136, 142, 144, 146, 151, 152, 155, 155, 158, 165, 166, 170, 170, 174, 174, 174, 182, 184, 184, 185, 186, 190, 196, 200, 204, 206, 225, 225, 244, 244, 250, 251, 275, 276, 276, 277, 297, 299, 310, 314], "ζ = 1/4*": [14, 16, 25, 40, 43, 44, 54, 58, 60, 60, 63, 64, 64, 65, 66, 71, 71, 73, 74, 77, 81, 83, 85, 86, 88, 90, 90, 97, 107, 107, 111, 117, 120, 125, 126, 128, 134, 135, 136, 140, 145, 148, 150, 150, 152, 155, 161, 166, 167, 170, 170, 174, 175, 176, 181, 181, 186, 187, 187, 190, 196, 199, 201, 208, 224, 225, 244, 244, 250, 251, 275, 275, 276, 277, 298, 299, 311, 314], "ζ = 1/2": [28, 28, 31, 31, 48, 48, 48, 48, 59, 59, 63, 63, 64, 64, 68, 68, 71, 71, 77, 77, 80, 80, 87, 87, 89, 89, 93, 93, 107, 107, 113, 113, 124, 124, 128, 128, 133, 133, 137, 137, 149, 149, 149, 149, 151, 151, 165, 165, 169, 169, 172, 172, 177, 177, 179, 179, 187, 187, 192, 192, 193, 193, 206, 206, 224, 224, 243, 243, 251, 251, 275, 275, 277, 277, 298, 298, 312, 312]}, "(0, 0, ζ)": {"ζ = 0": [0, 0, 0, 40, 47, 54, 54, 56, 59, 60, 61, 61, 64, 66, 68, 69, 74, 75, 76, 80, 81, 83, 84, 84, 88, 89, 90, 98, 104, 107, 113, 116, 118, 120, 124, 125, 135, 136, 136, 142, 145, 146, 151, 152, 155, 155, 158, 161, 165, 170, 170, 170, 174, 176, 182, 184, 185, 186, 190, 196, 199, 200, 203, 204, 224, 225, 243, 244, 250, 251, 275, 276, 277, 286, 297, 299, 308, 314], "ζ = 1/4*": [43, 46, 50, 55, 55, 59, 63, 65, 67, 72, 72, 74, 75, 75, 78, 80, 80, 82, 83, 85, 88, 89, 91, 93, 98, 100, 101, 104, 105, 112, 115, 116, 118, 122, 123, 124, 128, 129, 139, 146, 151, 154, 155, 155, 158, 160, 163, 166, 166, 169, 170, 171, 172, 173, 174, 179, 182, 182, 189, 193, 195, 196, 197, 202, 215, 219, 237, 240, 242, 246, 285, 285, 288, 288, 289, 292, 293, 299], "ζ = 1/2": [50, 51, 53, 65, 67, 68, 68, 70, 72, 73, 74, 75, 78, 82, 82, 88, 89, 90, 91, 92, 95, 98, 98, 99, 105, 106, 109, 112, 112, 117, 117, 117, 120, 123, 125, 125, 127, 132, 146, 146, 147, 149, 153, 161, 162, 163, 163, 166, 168, 170, 170, 170, 171, 174, 175, 176, 179, 183, 186, 191, 193, 194, 196, 198, 211, 215, 230, 234, 236, 242, 280, 282, 284, 286, 287, 292, 299, 300]}}, "density_of_states": {"bin_width_cm-1": 20, "percent_of_modes": [0, 1, 6, 13, 12, 10, 6, 9, 13, 9, 3, 3, 3, 1, 8, 1]}, "mean_frequency_cm-1": 147, "mean_frequency_by_element_cm-1": {"Ca": 157, "Al": 248, "Sb": 105}, "debye_temperature_of_the_mean_frequency_K": 282, "widest_gap_cm-1": 24, "branch_groups": [{"branches": 70, "range_cm-1": [0, 251], "kinetic_energy_percent": {"Sb": 50, "Ca": 43}}, {"branches": 8, "range_cm-1": [275, 314], "kinetic_energy_percent": {"Al": 87, "Sb": 10}}], "zero_point_energy_meV_per_atom": 27.3, "vibrational_free_energy_meV_per_atom": {"50 K": 27, "100 K": 22, "200 K": -1, "298 K": -34, "600 K": -181, "1000 K": -434}, "vibrational_entropy_J_per_K_mol_atoms": {"50 K": 4.9, "100 K": 14.1, "200 K": 28.1, "298 K": 37.3, "600 K": 54.3, "1000 K": 66.9}, "isochoric_heat_capacity_J_per_K_mol_atoms": {"50 K": 9.1, "100 K": 17.3, "200 K": 22.4, "298 K": 23.7, "600 K": 24.6, "1000 K": 24.8}, "isochoric_specific_heat_at_298_K_J_per_g_K": 0.313, "mean_on_site_force_constant_N_per_m": {"Ca": 63, "Al": 105, "Sb": 97}, "rms_displacement_along_one_axis_at_298_K_Å": {"Ca": 0.11, "Al": 0.106, "Sb": 0.101}, "rms_displacement_along_one_axis_at_0_K_Å": {"Ca": 0.055, "Al": 0.056, "Sb": 0.04}, "rms_displacement_by_axis_at_298_K_Å": {"Ca": {"a": 0.106, "b": 0.111, "c": 0.114}, "Al": {"a": 0.11, "b": 0.106, "c": 0.102}, "Sb": {"a": 0.101, "b": 0.1, "c": 0.101}}}, "ground_state": {"method": "r²SCAN+rVV10", "program": "dft", "energy_above_hull_meV_per_atom": 0, "magnetic_order": "none"}, "notes_on_the_results": {"notes": ["The optical frequencies at Γ are without the shift of the longitudinal modes, which takes none above the highest.", "The zone's boundary is listed only where a wave doubles the cell. The softest mode there has 76% of its kinetic energy on Sb and 19% on Ca, and moves the atoms mostly along c.", "The remaining notes are on the crystal's structure and ground state.", "The ground state's band edges weren't searched for again with spin–orbit coupling, so its gap with that may be too wide.", "In r²SCAN+rVV10, a gap as narrow as this crystal's is often half the real one, or less."]}, "run_times": {"this_property": ["r²SCAN+rVV10 single point, 113 runs: from 38 s (26 atoms, 96 k-points) to 3.1 min (52 atoms, 48 k-points) on 16 vCPUs, summing to 3.5 h.", "r²SCAN DFPT permittivity and Born charges with their ground state (26 atoms, 81 k-points, 216-point k-mesh for the density and further k-points of its own for the field's response): 3.6 min on 16 vCPUs (AMD EPYC).", "phonopy, phonon spectrum and thermal properties from given force constants (26 atoms): 4 s on 4 vCPUs (AMD EPYC).", "phonopy, phonon density of states from given force constants (26 atoms): 2 s on 4 vCPUs (AMD EPYC).", "phonopy, phonon dispersion from given force constants (26 atoms): 2 s on 4 vCPUs (AMD EPYC).", "Together these used 57 vCPU-hours."]}}